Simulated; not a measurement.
{"formula": "Rh2SbAs", "space_group": "Pmn2_1", "property": "relaxed structure and formation energy", "method": {"name": "r²SCAN", "program": "dft", "known_error": "On compounds other than oxides and halides in our tests, it missed measured formation enthalpies by 0.06 eV per atom and volumes by 1.6% on average. Its competing phases and elements may have used any of our builds. Put on one zero, their energies agreed within 0.13 meV per atom in nine of ten, but about one magnetic run in fifty ended in another state."}, "notes": ["A learned potential took the relaxation's first steps, and DFT finished it. No distortion of lower symmetry was looked for, except any that an order of spins or orbitals brings, so the crystal may be unstable against one.", "The values with spin–orbit coupling rest on a further run, with no atom moved. All the others leave it out.", "The hull is built from a list of measured and predicted phases of these elements, in the same method. Most of those were relaxed by a learned potential and then loosely by DFT, which in a few left the potential's cell as it was.", "In our tests the cohesive energies of 22 transition metals missed by 0.4 eV per atom on average, and a compound carries its elements' errors in proportion.", "The states at the Fermi level are averaged over about 0.1 eV.", "A label such as Rh1 counts that element's sites, in the structure's order.", "The formation energy is relative to fcc Rh, rhombohedral Sb and black As (not its usual form)."], "structure": {"cell": {"a": 3.715, "b": 5.92, "c": 6.221}, "sites": [["Rh", "2a", 0, 0.2303, 0], ["Rh", "2a", 0, 0.7628, 0.109], ["Sb", "2a", 0, 0.5513, 0.7173], ["As", "2a", 0, 0.0534, 0.391]], "relaxed_in": "r²SCAN", "before_relaxation": {"source": "a calculated one from the Open Quantum Materials Database", "space_group": "Pmn2_1", "cell": {"a": 3.697, "b": 5.982, "c": 6.267}, "sites": [["Rh", "2a", 0, 0.2281, 0], ["Rh", "2a", 0, 0.7613, 0.1105], ["Sb", "2a", 0, 0.5525, 0.7197], ["As", "2a", 0, 0.0543, 0.3912]]}}, "values": {"formation_energy_eV_per_atom": -0.503, "energy_above_hull_meV_per_atom": 35, "cohesive_energy_eV_per_atom": 4.58, "band_gap_eV": 0.0, "states_at_fermi_level_per_eV_per_atom": 0.39, "unenhanced_sommerfeld_coefficient_mJ_per_K2_per_mol_of_atoms": 0.91, "density_g_per_cm3": 9.77, "volume_Å3_per_atom": 17.1, "magnetic_order": "none", "formation_energy_with_spin_orbit_eV_per_atom": -0.497, "band_gap_with_spin_orbit_eV": 0.0, "states_at_fermi_level_with_spin_orbit_per_eV_per_atom": 0.39, "dimensions_of_bonding": 3, "is_polar": true, "nearest_neighbours_Å": {"Rh–As": 2.46, "Rh–Sb": 2.59}, "neighbours": {"Rh1": "3 Sb (1 at 2.59 and 2 at 2.64 Å), 3 As (2 at 2.59 and 1 at 2.65 Å) and 3 Rh (1 at 2.85 and 2 at 3.06 Å)", "Rh2": "3 As (1 at 2.46 and 2 at 2.54 Å), 3 Sb (2 at 2.71 and 1 at 2.74 Å) and 3 Rh (1 at 2.85 and 2 at 3.06 Å)", "Sb": "6 Rh at 2.59 to 2.74 Å and 2 As at 3.18 Å [2 more As at 3.58 to 3.60 Å]", "As": "6 Rh at 2.46 to 2.65 Å and 2 Sb at 3.18 Å"}, "shortest_distances_of_other_pairs_Å": {"Sb–Sb": 3.67}, "lowest_mixture_of_other_formulas": [{"formula": "Rh2As", "space_group": "Fm-3m", "share_of_atoms": 0.375, "formation_energy_eV_per_atom": -0.525, "structure_is_from": "the Materials Project"}, {"formula": "RhSbAs", "space_group": "P2_1/c", "share_of_atoms": 0.375, "formation_energy_eV_per_atom": -0.56, "structure_is_from": "the Materials Project"}, {"formula": "RhSb", "space_group": "Pnma", "share_of_atoms": 0.25, "formation_energy_eV_per_atom": -0.524, "structure_is_from": "the Materials Project"}], "energy_above_that_mixture_meV_per_atom": 35}, "notes_on_the_results": {"notes": ["Through its 3 As, each Rh shares a face with 1 Rh, and corners with 12 Rh (Rh–As–Rh 75 to 133°). That count leaves out Sb.", "Another structure of this formula, one from Alexandria in space group P2_1/c, lies 4 meV per atom below the crystal, which counts as a tie, and has nearly the same volume.", "No lower state came from starting with parallel spins."]}, "run_times": {"relaxation_and_ground_state": ["The learned potential PET-MAD, first guess at the structure, which DFT may not use (8 atoms): 13 s on 4 vCPUs (AMD EPYC).", "r²SCAN single point, 5 runs (8 atoms): from 8 s (224 k-points, light settings) to 24 s (648 k-points) on 4 vCPUs (AMD EPYC), summing to 78 s.", "r²SCAN relaxation, 2 runs (8 atoms): 13 s (280 k-points, 6 steps) and 16 s (648 k-points, 5 steps) on 16 vCPUs (AMD EPYC).", "r²SCAN single point with band energies (8 atoms, 320 k-points, bands at 282 k-points): 15 s on 16 vCPUs (AMD EPYC).", "r²SCAN single point with density of states (8 atoms, 160 k-points, 1,280-point k-mesh for the density of states): 11 s on 16 vCPUs (AMD EPYC).", "r²SCAN+SOC single point with density of states (8 atoms, 160 k-points, 1,280-point k-mesh for the density of states): 45 s on 16 vCPUs (AMD EPYC).", "Together these used 33 vCPU-minutes."]}}